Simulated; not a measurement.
{"formula": "Ca2Zn5Sn", "space_group": "Cmcm", "property": "electric field gradients and quadrupole couplings", "method": {"name": "r²SCAN", "program": "dft", "known_error": "In our tests on 74 crystals, 83 quadrupole couplings of various elements lay typically 10% from the measured ones, and within 25% four times in five, though small ones can be far off."}, "notes": ["The gradients are for atoms at rest. Vzz is the tensor's principal value of largest size. A coupling is the size of eQVzz/h, for the isotope's tabulated quadrupole moment Q (Stone, IAEA, INDC(NDS)-0833, 2021). A site's number counts its element's sites in the structure's order.", "Spin–orbit coupling is left out, which can move the gradients at and beside Sn. In our tests it moved some heavy elements' by next to nothing, and Bi's in Bi₂Se₃ by over half."], "caution": "Some of these results are doubtful; see the notes after them.", "values": {"sites": {"Ca1": {"Vzz_1e21_V_per_m2": -1.46, "asymmetry": 0.24, "isotope": "43Ca", "quadrupole_coupling_size_MHz": 1.44, "highest_NQR_line_MHz": 0.307}, "Ca2": {"Vzz_1e21_V_per_m2": 0.79, "asymmetry": 0.95, "isotope": "43Ca", "quadrupole_coupling_size_MHz": 0.78, "highest_NQR_line_MHz": 0.151}, "Zn1": {"Vzz_1e21_V_per_m2": 2.58, "asymmetry": 0.78, "Vzz_axis": "along a", "isotope": "67Zn", "quadrupole_coupling_size_MHz": 7.62, "highest_NQR_line_MHz": 2.09}, "Zn2": {"Vzz_1e21_V_per_m2": 3.33, "asymmetry": 0.0, "Vzz_axis": "towards a neighbouring Zn", "isotope": "67Zn", "quadrupole_coupling_size_MHz": 9.82, "highest_NQR_line_MHz": 2.95}, "Zn3": {"Vzz_1e21_V_per_m2": 3.2, "asymmetry": 0.05, "Vzz_axis": "towards a neighbouring Zn", "isotope": "67Zn", "quadrupole_coupling_size_MHz": 9.44, "highest_NQR_line_MHz": 2.83}, "Sn": {"Vzz_1e21_V_per_m2": -7.46, "asymmetry": 0.05}}}, "structure": {"cell": {"a": 4.428, "b": 16.179, "c": 9.122}, "sites": [["Ca", "4a", 0, 0, 0], ["Ca", "4c", 0, 0.2011, 0.25], ["Zn", "4c", 0, 0.3916, 0.25], ["Zn", "8f", 0, 0.1858, 0.6116], ["Zn", "8f", 0, 0.3429, 0.5133], ["Sn", "4c", 0, 0.5567, 0.25]], "relaxed_in": "r²SCAN", "starting_structure": "a calculated one, made by putting other elements into a structure from the Materials Project or the Crystallography Open Database and relaxing it with the learned potential PET-OMat"}, "ground_state": {"method": "r²SCAN", "program": "dft", "energy_above_hull_meV_per_atom": 41, "magnetic_order": "none"}, "notes_on_the_results": {"notes": ["At Zn2, a coarser mesh of k-points changes the gradient by 6%.", "At Ca1, Ca2 and Sn, a coarser mesh of k-points may change the gradient by up to a quarter, or by 0.04 × 10²¹ V/m² where it is small.", "Where the asymmetry is near 1, Vzz's sign and axis say little."]}, "run_times": {"this_property": ["r²SCAN single point with electric field gradients, 2 runs (16 atoms): 17 s (270 k-points) and 25 s (600 k-points) on 16 vCPUs (AMD EPYC)."]}}